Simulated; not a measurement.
{"formula": "Pb3(BO3)2", "space_group": "C2/m", "property": "band gap", "method": {"name": "HSE06, without phonons or spin–orbit coupling, but for the values that name the coupling", "program": "dft", "known_error": "In our tests on 56 compounds of Tl, Pb or Bi, HSE06 without spin–orbit coupling missed the measured gap by 0.5 eV on average, and was usually too wide."}, "notes": ["HSE06's band edges were sought on its k-mesh, at points where the ground state's bands lie at or near their edges, and where its own levels pointed to a narrower gap. So a place that symmetry doesn't fix is usually taken from those bands, and is only rough.", "The change that spin–orbit coupling makes to the gap is from HSE06 made self-consistent with it.", "In our tests on 16 gaps under 4 eV, HSE06 with the coupling was 0.2 eV narrower than measured on average, and it can be 1 eV narrower in an ionic crystal.", "Coordinates of k are in the reciprocal axes of the conventional cell."], "structure": {"cell": {"a": 6.275, "b": 5.405, "c": 9.612, "beta": 93.6}, "sites": [["Pb", "2a", 0, 0, 0], ["Pb", "4i", 0.2275, 0, 0.3556], ["B", "4i", 0.3186, 0, 0.7701], ["O", "4i", 0.413, 0, 0.6433], ["O", "8j", 0.2391, 0.2795, 0.1709]], "relaxed_in": "r²SCAN+rVV10", "starting_structure": "a calculated one from the Alexandria database"}, "values": {"band_gap_eV": 3.75, "gap_type": "indirect", "valence_top_at": "near k = (0.04, 0.76, −0.5)", "conduction_bottom_at": "near k = (0.45, 0.43, 0.23)", "least_direct_gap_eV": 3.95, "least_direct_gap_at": "near k = (0.47, 0.41, 0.25)", "band_gap_with_spin_orbit_eV": 3.57, "least_direct_gap_with_spin_orbit_eV": 3.77}, "ground_state": {"method": "r²SCAN+rVV10", "program": "dft", "energy_above_hull_meV_per_atom": 27, "band_gap_eV": 3.06, "band_gap_with_spin_orbit_eV": 2.87, "magnetic_order": "none"}, "run_times": {"this_property": ["HSE06 single point with band energies, 2 runs (11 atoms, 30 k-points): 13 s (bands at 5 k-points) and 18 s (bands at 8 k-points) on 16 vCPUs (AMD EPYC).", "HSE06+SOC single point with band energies (11 atoms, 30 k-points, bands at 5 k-points): 54 s on 16 vCPUs (AMD EPYC).", "Together these used 23 vCPU-minutes."]}}